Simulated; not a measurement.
{"formula": "Rb3Ag2CeF9", "space_group": "P-3m1", "property": "effective masses", "method": {"name": "r²SCAN without spin–orbit coupling or phonons, as the bare bands' conductivity masses, averaged over each edge's carriers at 300 K", "program": "The DFT code and BoltzTraP2 26.3.1"}, "notes": ["A carrier's mass is the harmonic mean over directions.", "The distance to the next band is the least at one k-point, among the states within 0.1 eV of the edge.", "A density-of-states mass gives the effective density of states at 300 K, and can lie under the conductivity mass where a band isn't parabolic.", "Values are capped at 50 mₑ. A heavier mass is only rough, and the interpolation's noise can make it far too light.", "The remaining notes are on the crystal's structure and ground state.", "r²SCAN puts Cu's and Ag's filled d levels too high, so such a compound's gap is typically 1 to 2 eV too narrow, and can close."], "caution": "Some of these results are doubtful; see the notes after them.", "values": {"electron_mass_mₑ": "over 50", "electron_masses_by_direction_mₑ": {"in the ab plane": "over 50", "along c": "over 50"}, "electron_density_of_states_mass_mₑ": 39, "effective_density_of_conduction_states_at_300_K_per_cm3": 6.1e+21, "conduction_bottom_at": "A", "distance_to_the_next_conduction_band_eV": 0.28, "hole_mass_mₑ": 26, "hole_masses_by_direction_mₑ": {"in the ab plane": 20, "along c": "over 50"}, "hole_density_of_states_mass_mₑ": 15, "effective_density_of_valence_states_at_300_K_per_cm3": 1.5e+21, "valence_top_at": "H", "distance_to_the_next_valence_band_eV": 0.0}, "structure": {"cell": {"a": 6.345, "c": 8.43}, "sites": [["Rb", "1a", 0, 0, 0], ["Rb", "2d", "1/3", "2/3", 0.2443], ["Ag", "2d", "1/3", "2/3", 0.8303], ["Ce", "1b", 0, 0, 0.5], ["F", "3e", 0.5, 0, 0], ["F", "6i", 0.1565, 0.8435, 0.6586]], "relaxed_in": "r²SCAN", "starting_structure": "a calculated one from the Alexandria database"}, "ground_state": {"method": "r²SCAN", "program": "dft", "energy_above_hull_meV_per_atom": 82, "magnetic_order": "none"}, "notes_on_the_results": {"notes": ["The conduction band comes within 0.02 eV of its bottom at H too.", "Electrons, whose edge lies at A: 11000 mₑ in the ab plane and 7600 along c, with a harmonic mean of 9700. Their band comes within 0.02 eV of that edge at H, where the gap counts as direct. Their density-of-states mass, with all bands and valleys, is 39.0 mₑ. At the edge's own wavevector, the next band lies 0.28 eV higher. Among the states within 0.1 eV of the edge, that vertical distance is no smaller.", "Holes, whose edge lies at H: 19.6 mₑ in the ab plane and 88 along c, with a harmonic mean of 26.4. Their density-of-states mass, with all bands and valleys, is 15.1 mₑ. At the edge's own wavevector, the next band lies 0.66 eV lower. Among the states within 0.1 eV of the edge, that vertical distance falls to zero.", "The gap of these bands, 0.18 eV, is well under HSE06's with spin–orbit coupling, 1.23, so their edges may be other states than the real ones, or have other shapes.", "The conduction band may be cerium's 4f, which r²SCAN misplaces."], "on_the_method": {"known_error": "We have no test on bands as narrow as its electrons' and holes', whose masses depend strongly on the functional, and whose real carriers often hop as small polarons."}}, "run_times": {"this_property": ["r²SCAN single point with band energies (15 atoms, 100 k-points, bands at 31 k-points): 19 s on 4 vCPUs (Intel Xeon).", "r²SCAN single point with band energies, 3 runs (15 atoms, 100 k-points): from 16 s (bands at 106 k-points) to 28 s (bands at 320 k-points) on 16 vCPUs (Intel Xeon), summing to 67 s.", "BoltzTraP2, band interpolation and Boltzmann transport (15 atoms, 6 bands, 97 irreducible k-points): 4 s on 4 vCPUs (Intel Xeon).", "Together these used 19 vCPU-minutes."]}}